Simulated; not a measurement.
{"formula": "TaVSb4", "space_group": "Cm", "property": "plasma frequency and Fermi velocity", "method": {"name": "r²SCAN", "program": "The DFT code and BoltzTraP2 26.3.1", "known_error": "In our tests on 28 metals, its plasma frequencies missed the measured ones by 13% in the median and were mostly too high, most of all in the magnets Fe and FeSn, at 1.7 and 2.6 times the measured."}, "notes": ["BoltzTraP2 interpolated the bands from 3402 irreducible k-points. The sums over the Fermi surface are at 300 K, without spin–orbit coupling. The plasma frequency is Drude's, unscreened. All electrons are taken to have one mean free path λ, which isn't calculated. Correlations that make electrons heavier are left out.", "These are the figures of the magnetic order that is given, and can change much with that order."], "caution": "Some of these results are doubtful; see the notes after them.", "values": {"plasma_frequency_eV": 1.25, "rms_fermi_velocity_1e5_m_per_s": 2.93, "resistivity_times_mean_free_path_1e-16_ohm_m2": 96.3, "lowest_plasma_frequency_eV": 0.99, "highest_plasma_frequency_eV": 1.44, "resistivity_times_mean_free_path_along_best_axis_1e-16_ohm_m2": 78.2, "resistivity_times_mean_free_path_along_worst_axis_1e-16_ohm_m2": 139}, "structure": {"cell": {"a": 10.162, "b": 3.648, "c": 8.219, "beta": 120.67}, "sites": [["Ta", "2a", 0, 0, 0], ["V", "2a", 0.3004, 0, 0.3782], ["Sb", "2a", 0.2957, 0, 0.7192], ["Sb", "2a", 0.5585, 0, 0.3037], ["Sb", "2a", 0.7487, 0, 0.0854], ["Sb", "2a", 0.993, 0, 0.6416]], "relaxed_in": "r²SCAN", "starting_structure": "a calculated one from the Open Quantum Materials Database"}, "ground_state": {"method": "r²SCAN", "program": "dft", "energy_above_hull_meV_per_atom": 52, "magnetic_order": "antiferromagnetic", "kind_of_order_is_decided_in_this_method": false}, "notes_on_the_results": {"notes": ["The plasma frequency is 1.44 eV at 11° from [101], 1.28 along b and 0.99 at 3° from [10−1], with a root mean square of 1.25. On their own k-mesh, these sums have 0.15 states per eV and atom at the Fermi level.", "The resistivity times λ is 78.2 × 10⁻¹⁶ Ω m² at 8° from [101], 89.2 along b and 139 at 6° from [10−1], with a harmonic mean of 96.3.", "In this method it has few carriers, whose number rests on a slight overlap of the bands, so these figures are only rough.", "The remaining notes are on the crystal's structure and ground state.", "The magnetic order is undecided, since the lowest states are too close to rank with confidence. Only some starts reach its moments, and DFT often gives such a metal moments that the real one lacks, so this one's may not be real."]}, "run_times": {"this_property": ["r²SCAN single point with band energies, 11 runs (12 atoms, 432 k-points, spin-polarised): from 94 s (bands at 170 k-points) to 3.8 min (bands at 851 k-points) on 16 vCPUs (AMD EPYC), summing to 31 min.", "BoltzTraP2, band interpolation and Boltzmann transport, 3 runs (12 atoms): from 3 s (8 bands, 170 irreducible k-points) to 7 s (10 bands, 1,178 irreducible k-points) on 4 vCPUs (AMD EPYC), summing to 14 s.", "BoltzTraP2, band interpolation and Boltzmann transport (12 atoms, 10 bands, 3,402 irreducible k-points): 39 s on 32 vCPUs (AMD EPYC).", "Together these used 8.5 vCPU-hours."]}}